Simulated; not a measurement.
{"material": "amorphous Si₆₄B₃₆ at 2.259 g/cm³", "family": "covalent amorphous films", "design": {"base": "Si", "second": "B", "second_percent": 36, "third": null, "third_percent": 0, "fourth": null, "fourth_percent": 0, "packing": 96}, "nominal_atomic_percent": {"B": 36.0, "Si": 64.0}, "method": "One cell of this glass, which learned potentials quenched from the melt and DFT then relaxed. One cell's values scatter about the glass's. Springs hindered gas molecules from forming while it was hot, and where there is Si they also hinder any O from bonding to C or H. The density is an input. So fast a quench leaves far more dangling bonds than a real film has, and the composition may really crystallise or unmix. VASP then calculated the cells in r²SCAN+rVV10 at one k-point, without spin. A cell counts as relaxed if no force is over 0.15 eV/Å. A learned potential proposes how the ions follow a strain or a field, and directions in which it slides are pinned. That can leave one cell's modulus a fifth too high. The moduli are Voigt's averages, an upper bound. Neighbours are counted within 0.4 Å of the sum of their covalent radii but not across four-membered rings, and their means are over the atoms other than hydrogen. The mean bond length averages each kind of bond's median, and leaves out bonds to hydrogen. The formation energy is from the elements' crystals and molecules, whose runs had their own cutoff and k-meshes, with no correction. The electrons' responses are plain r²SCAN's. The spectrum is of independent electrons on a finer mesh, with the empty bands raised by HSE06's shift. The index is at 633 nm, from ε∞ in a finite field, with that spectrum's dispersion. A defect's absorption can pull a cell's index below √ε∞.", "check_against_measurements": {"summary": "Against measurements on deposited films, at their measured densities, this method's mean error, and its root-mean-square error in a change, were: Young's modulus 15% high and 31% (9 cases, and 4 with no value); index 31% high and 76% (10 cases, and 7 with no value); dielectric constant κ 4% low and 23% (13 cases, and 1 with no value). Over amorphous materials of all sorts, they were 1% high and 2% for 50 bond lengths, and 1% high and 13% for 53 coordination numbers. The index did no better than predicting no change. No formation energy or thermal conductivity was compared.", "properties": {"Young's modulus": {"bar": "missed, with an error in a change of 31%, against a bar of 22% and 143% for predicting no change", "least_change_taken_as_resolved": "37%"}, "dielectric constant κ": {"bar": "missed, with an error in a change of 23%, against a bar of 15% and 40% for predicting no change", "least_change_taken_as_resolved": "27%"}, "mean bond length": {"bar": "missed, with an error in a change of 2.7% among films, against a bar of 2% and 22% for predicting no change", "least_change_taken_as_resolved": "4%"}, "mean coordination number": {"bar": "missed, with an error in a change of 13% (15% among films), against a bar of 10% and 69% for predicting no change", "least_change_taken_as_resolved": "17%"}}, "failed": {"refractive index": "an error in a change of 76%, against a bar of 3.5% and 18% for predicting no change"}}, "atoms_in_the_cell": {"B": 36, "Si": 64}, "density_g_per_cm3": 2.259, "youngs_modulus_gpa": 137.403, "mean_coordination": 4.7, "mean_bond_length_angstrom": 2.143, "formation_energy_ev_per_atom": 0.296, "pressure_gpa": -4.007, "bulk_modulus_gpa": 78.294, "shear_modulus_gpa": 56.895, "hse06_gap_between_levels_at_gamma_ev": 0.485, "failures": ["It gave no response to a field. Its gap in r²SCAN is under 0.25 eV, which is too narrow for a finite field."], "structure_from_the_learned_potential": {"cubic_cell_side_angstrom": 11.714, "positions_angstrom": {"B": [[3.149, 11.17, 6.117], [7.67, 10.673, 8.271], [8.798, 10.25, 1.705], [1.309, 3.891, 7.119], [8.389, 8.575, 2.031], [11.454, 10.959, 8.471], [8.391, 11.569, 9.604], [10.719, 9.902, 7.191], [5.906, 9.638, 5.075], [5.667, 10.83, 10.308], [11.374, 3.849, 6.839], [1.714, 8.77, 7.836], [7.269, 10.137, 9.923], [0.271, 8.699, 6.686], [8.216, 8.047, 3.773], [1.754, 11.343, 4.926], [6.566, 8.373, 4.313], [5.84, 8.029, 5.916], [3.034, 9.976, 7.557], [9.311, 9.319, 3.254], [7.556, 1.411, 9.758], [10.087, 3.168, 5.869], [0.233, 2.811, 8.207], [0.34, 5.405, 6.944], [0.43, 0.566, 5.676], [0.143, 9.277, 8.366], [11.011, 9.329, 3.644], [1.621, 10.298, 8.81], [2.105, 0.815, 6.196], [6.023, 10.202, 8.73], [10.925, 11.634, 6.844], [7.158, 11.677, 10.84], [2.75, 0.06, 7.736], [7.918, 0.779, 8.181], [10.132, 3.07, 7.634], [1.934, 5.384, 7.649]], "Si": [[5.763, 1.024, 1.997], [8.172, 3.162, 10.625], [4.622, 3.239, 6.794], [5.359, 7.841, 0.049], [8.015, 9.969, 4.846], [11.436, 2.169, 4.624], [9.073, 6.638, 5.083], [6.74, 5.333, 2.036], [2.169, 0.218, 2.925], [8.69, 4.273, 4.81], [4.294, 1.367, 8.27], [9.348, 1.245, 6.838], [8.727, 9.501, 7.041], [8.879, 4.286, 2.392], [4.308, 9.983, 11.52], [10.329, 11.471, 10.092], [3.879, 5.396, 7.189], [11.291, 7.875, 9.724], [4.529, 5.729, 10.904], [0.592, 7.709, 3.526], [4.981, 6.64, 8.775], [5.087, 11.376, 5.5], [1.954, 6.992, 8.871], [8.912, 4.463, 8.751], [6.332, 4.361, 11.651], [7.494, 8.132, 10.568], [6.124, 0.139, 7.521], [7.654, 7.448, 6.765], [4.815, 9.223, 3.38], [6.171, 1.354, 4.253], [2.129, 9.361, 5.793], [0.667, 3.11, 10.265], [10.745, 10.78, 2.383], [2.913, 7.986, 4.164], [2.524, 2.769, 5.816], [11.45, 6.931, 5.707], [4.475, 6.586, 5.223], [2.949, 3.91, 11.605], [7.365, 6.438, 8.831], [2.559, 4.521, 2.173], [10.351, 5.687, 0.975], [11.602, 10.273, 5.282], [5.541, 1.216, 10.228], [10.261, 9.926, 0.162], [9.996, 1.143, 3.117], [9.26, 2.144, 1.095], [6.588, 7.73, 2.175], [1.407, 7.632, 11.165], [7.748, 0.178, 1.038], [9.288, 7.777, 0.425], [4.226, 11.006, 1.968], [0.838, 11.37, 0.849], [11.282, 1.402, 11.53], [2.03, 9.963, 10.863], [4.913, 2.511, 0.337], [1.824, 2.645, 3.534], [10.888, 5.87, 8.651], [6.191, 3.546, 5.005], [4.9, 8.92, 7.725], [0.886, 6.331, 1.591], [10.589, 4.546, 10.643], [4.887, 4.938, 3.507], [8.352, 0.629, 4.679], [0.779, 0.915, 7.786]]}}, "structure_relaxed_by_dft": {"cubic_cell_side_angstrom": 11.714, "positions_angstrom": {"B": [[3.169, 11.173, 6.1], [7.671, 10.669, 8.271], [8.788, 10.284, 1.752], [1.35, 3.882, 7.027], [8.367, 8.583, 2.062], [11.438, 10.996, 8.456], [8.377, 11.577, 9.611], [10.705, 9.922, 7.158], [5.909, 9.64, 5.027], [5.666, 10.778, 10.334], [11.41, 3.8, 6.842], [1.692, 8.794, 7.773], [7.27, 10.111, 9.93], [0.241, 8.733, 6.654], [8.204, 8.043, 3.801], [1.747, 11.346, 4.909], [6.558, 8.311, 4.35], [5.84, 7.994, 5.969], [3.06, 9.959, 7.553], [9.294, 9.329, 3.286], [7.477, 1.37, 9.761], [10.053, 3.174, 5.891], [0.291, 2.82, 8.213], [0.38, 5.384, 6.844], [0.418, 0.586, 5.643], [0.131, 9.325, 8.345], [11.011, 9.349, 3.633], [1.617, 10.361, 8.777], [2.111, 0.814, 6.182], [6.025, 10.181, 8.735], [10.904, 11.672, 6.845], [7.144, 11.649, 10.862], [2.732, 0.066, 7.747], [7.876, 0.777, 8.178], [10.128, 3.091, 7.664], [1.949, 5.411, 7.587]], "Si": [[5.742, 0.998, 2.022], [8.021, 3.099, 10.654], [4.642, 3.209, 6.801], [5.369, 7.793, 0.058], [7.991, 9.983, 4.851], [11.424, 2.19, 4.575], [9.084, 6.619, 5.083], [6.735, 5.34, 2.054], [2.161, 0.209, 2.901], [8.682, 4.259, 4.782], [4.222, 1.401, 8.336], [9.329, 1.27, 6.853], [8.712, 9.508, 7.027], [8.899, 4.274, 2.369], [4.297, 9.931, 11.538], [10.32, 11.483, 10.099], [3.92, 5.352, 7.245], [11.229, 7.915, 9.688], [4.52, 5.708, 10.895], [0.601, 7.731, 3.514], [5.079, 6.591, 8.799], [5.121, 11.355, 5.535], [1.76, 7.039, 8.817], [9.042, 4.405, 8.926], [6.261, 4.329, 11.705], [7.544, 8.114, 10.594], [6.057, 0.151, 7.575], [7.693, 7.41, 6.786], [4.818, 9.175, 3.356], [6.16, 1.332, 4.273], [2.149, 9.386, 5.764], [0.718, 3.13, 10.288], [10.75, 10.793, 2.36], [2.922, 7.969, 4.161], [2.574, 2.763, 5.777], [11.458, 6.936, 5.653], [4.452, 6.558, 5.241], [2.944, 3.881, 11.592], [7.476, 6.416, 8.858], [2.584, 4.523, 2.17], [10.398, 5.698, 0.993], [11.595, 10.273, 5.244], [5.47, 1.145, 10.268], [10.231, 9.906, 0.173], [9.957, 1.171, 3.075], [9.215, 2.165, 0.997], [6.55, 7.741, 2.177], [1.366, 7.673, 11.155], [7.722, 0.187, 1.064], [9.299, 7.774, 0.513], [4.219, 10.964, 1.985], [0.842, 11.408, 0.826], [11.293, 1.436, 11.504], [2.032, 10.006, 10.845], [4.871, 2.478, 0.378], [1.844, 2.647, 3.516], [11.023, 5.93, 8.617], [6.199, 3.53, 4.989], [4.924, 8.858, 7.746], [0.907, 6.357, 1.616], [10.849, 4.761, 10.615], [4.863, 4.932, 3.506], [8.355, 0.624, 4.68], [0.785, 0.932, 7.756]]}}, "run_times": ["melt and quenches on learned NEPs in LAMMPS, and an anneal on PET-MAD-S 1.6, 6 runs (100 atoms): 4,088 to 5,105 s each on 4 vCPUs (AMD EPYC).", "r²SCAN+rVV10 relaxation in VASP, 6 runs (100 atoms): 265 to 1,264 s each on 16 vCPUs (AMD EPYC, Intel Xeon).", "r²SCAN response to a field in VASP, with no result, 3 runs: 46 to 65 s each on 16 vCPUs (AMD EPYC).", "r²SCAN+rVV10 elastic constants in VASP, 6 runs (100 atoms): 498 to 1,369 s each on 16 vCPUs (AMD EPYC, Intel Xeon).", "HSE06 levels in VASP, 4 runs (100 atoms): 48 to 76 s each on 16 vCPUs (AMD EPYC, Intel Xeon).", "r²SCAN optical spectrum in VASP, 4 runs (100 atoms): 293 to 572 s each on 16 vCPUs (AMD EPYC).", "r²SCAN response to a field in VASP (100 atoms): 941 s on 16 vCPUs (Intel Xeon).", "r²SCAN+rVV10 force constants in VASP (100 atoms): 404 s on 16 vCPUs (Intel Xeon)."]}